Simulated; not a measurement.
{"material": "Tl(0001) on Mo₂C(110) (ζ-Fe₂N structure)", "family": "metal films on conducting carbides and nitrides", "design": {"metal": "Tl(0001)", "substrate": "Mo2C(110)"}, "interface": "Tl(0001) on Mo₂C(110) (ζ-Fe₂N structure)", "metal_structure": "hcp", "model": "A clean film on a clean face, at 0 K. It is strained to a common cell with at least six of its atoms to a layer, and never to a smaller one or a multiple of that, even where the two lattices match, so it usually meets the face at many different sites. The work of adhesion is the work to part them, or twice the metal's surface energy if that is less. The contact angle follows from it by the Young–Dupré equation.", "method": "r²SCAN+rVV10 with PAW at 450 eV, in the DFT code. The learned potential PET-MAD searched for the face's reconstruction and the film's placing, and DFT relaxed the lowest that it found, with the ceramic's lower half held and the film's outer layers rigid. There is no dipole correction. Each material's crystal and surface energy, and an insulator's band edges, were calculated once beforehand, and aren't among this design's timed runs.", "check_against_measurements": {"summary": "The work of adhesion was compared with published wetting, mostly read at second hand (Samsonov 1980, Xiao 1996, Nicholas 1998, Frage 2002, and others). Nearly all is of liquid drops, whose works were divided by 0.78, the median ratio of the liquids' measured tensions to the calculated surface energies. Only six pairs on these crystals were scored, too few for a verdict. Changes between Ag, Cu, Co and Ni on TiN were 0.89 J/m² off, against 1.68 for predicting none. The one change of substrate was 2.7 J/m² off, against a single doubtful angle for Co on ZrN, so the least change is supported only for a change of metal. On TiN and TiC, Ag, Cu, Co and Sn came out 0.5 to 1.2 J/m² too high. Pairs that reacted in the laboratory or were disputed were left out, though some are allowed here, such as Co on TiC. The angle was not scored, and the height is unchecked. Those six are all on the rock salt structure. Two that were found later, Cu on Mo₂C and Ag on Ti₂SnC, were missed by 0.1 and 0.2 J/m². The second was calculated to wet fully, so its value is just twice silver's surface energy. The other structures are unchecked, as are films of Sb, Bi and compounds.", "properties": {"work of adhesion": {"bar": "missed, with an error in a change of 1.30 J/m² where at most 0.45 was allowed, on 4 independent changes where 8 were needed", "least_change_taken_as_resolved": "1.5 J/m²"}}}, "caution": "Some of these results are doubtful; see the notes after them.", "work_of_adhesion_J_per_m2": 0.94, "work_to_part_J_per_m2": 2.07, "work_to_part_before_sides_relax_J_per_m2": 2.47, "work_to_part_by_PET_MAD_J_per_m2": 1.63, "given_back_as_sides_relax_J_per_m2": {"film": 0.18, "ceramic": 0.23}, "contact_angle_degrees": 0, "metal_surface_energy_J_per_m2": 0.47, "ceramic_surface_energy_mean_of_both_faces_J_per_m2": 3.33, "first_layer_above_highest_ceramic_atom_angstrom": 1.89, "first_layer_to_nearest_ceramic_atom": {"Tl–Mo": {"least_angstrom": 2.79, "mean_angstrom": 2.87, "film_atoms": 11, "film_atoms_near_the_least": 11, "near_means_within_angstrom": 0.35}, "Tl–C": {"least_angstrom": 2.68, "mean_angstrom": 3.28, "film_atoms": 11, "film_atoms_near_the_least": 3, "near_means_within_angstrom": 0.35}}, "in_the_top_angstrom_of_a_cell_of_the_bare_face": "4 Mo and 2 C", "area_angstrom2": 119.5, "film_principal_strains": [0.0287, 0.0018], "angle_as_laid_between_film_shortest_in_plane_bond_and_face_shortest_repeat_degrees": 22.8, "k_mesh": [3, 2, 1], "crystals": ["Mo₂C is indexed in Pbcn, with a = 4.718 Å, b = 6.040 Å, c = 5.197 Å, as DFT relaxed it. It started from the Materials Project's entry mp-1552, which PET-MAD relaxed first."], "structure_relaxed_by_PET_MAD": {"cell_angstrom": [[-7.664, 5.197, 0.0], [-7.664, -10.395, 0.0], [0.0, 0.0, 31.321]], "elements": ["Mo", "Mo", "Mo", "Mo", "Mo", "Mo", "Mo", "Mo", "Mo", "Mo", "Mo", "Mo", "C", "C", "C", "C", "C", "C", "C", "C", "C", "C", "C", "C", "Mo", "Mo", "Mo", "Mo", "Mo", "Mo", "Mo", "Mo", "Mo", "Mo", "Mo", "Mo", "Mo", "Mo", "Mo", "Mo", "Mo", "Mo", "Mo", "Mo", "Mo", "Mo", "Mo", "Mo", "C", "C", "C", "C", "C", "C", "C", "C", "C", "C", "C", "C", "Mo", "Mo", "Mo", "Mo", "Mo", "Mo", "Mo", "Mo", "Mo", "Mo", "Mo", "Mo", "Mo", "Mo", "Mo", "Mo", "Mo", "Mo", "Mo", "Mo", "Mo", "Mo", "Mo", "Mo", "C", "C", "C", "C", "C", "C", "C", "C", "C", "C", "C", "C", "Mo", "Mo", "Mo", "Mo", "Mo", "Mo", "Mo", "Mo", "Mo", "Mo", "Mo", "Mo", "Tl", "Tl", "Tl", "Tl", "Tl", "Tl", "Tl", "Tl", "Tl", "Tl", "Tl", "Tl", "Tl", "Tl", "Tl", "Tl", "Tl", "Tl", "Tl", "Tl", "Tl", "Tl", "Tl", "Tl", "Tl", "Tl", "Tl", "Tl", "Tl", "Tl", "Tl", "Tl", "Tl", "Tl", "Tl", "Tl", "Tl", "Tl", "Tl", "Tl", "Tl", "Tl", "Tl", "Tl"], "positions_angstrom": [[-11.03, -2.988, 5.5], [-3.366, 2.209, 5.5], [-3.366, -2.988, 5.5], [-14.864, -4.809, 5.5], [-7.199, 0.388, 5.5], [-7.199, -4.809, 5.5], [-8.489, -2.085, 6.356], [-8.489, -7.283, 6.356], [-8.489, 3.112, 6.356], [-4.656, -5.712, 6.356], [-12.32, -5.712, 6.356], [-4.656, -0.514, 6.356], [-10.36, -1.188, 5.951], [-10.36, -6.386, 5.951], [-2.696, -1.188, 5.951], [-6.528, -6.607, 5.952], [-6.528, 3.788, 5.952], [-6.528, -1.41, 5.952], [-7.717, -3.892, 7.166], [-7.717, -9.089, 7.166], [-7.717, 1.306, 7.166], [-11.549, -3.905, 7.166], [-3.885, 1.293, 7.166], [-3.885, -3.905, 7.166], [-9.634, -4.823, 7.127], [-1.97, 0.374, 7.127], [-9.634, 0.374, 7.127], [-13.467, -2.974, 7.127], [-5.802, 2.224, 7.127], [-5.802, -2.974, 7.127], [-6.932, -5.63, 8.102], [-14.597, -5.63, 8.102], [-6.932, -0.432, 8.102], [-10.766, -2.167, 8.102], [-10.766, -7.365, 8.102], [-3.101, -2.167, 8.102], [-8.235, -2.992, 8.992], [-8.235, -8.189, 8.992], [-8.235, 2.206, 8.992], [-12.068, -4.805, 8.992], [-4.404, 0.393, 8.992], [-4.404, -4.805, 8.992], [-5.556, -7.382, 9.909], [-5.556, 3.013, 9.909], [-5.556, -2.185, 9.909], [-9.388, -0.414, 9.909], [-9.388, -5.612, 9.909], [-1.724, -0.414, 9.909], [-7.485, -6.497, 9.95], [-7.485, 3.898, 9.95], [-7.485, -1.299, 9.95], [-11.317, -1.299, 9.95], [-11.317, -6.497, 9.95], [-3.652, -1.299, 9.95], [-12.482, -3.903, 10.851], [-4.816, 1.293, 10.845], [-4.821, -3.908, 10.852], [-8.647, -3.89, 10.851], [-8.645, -9.088, 10.852], [-8.651, 1.303, 10.854], [-14.406, -4.801, 10.906], [-6.744, 0.4, 10.911], [-6.744, -4.8, 10.918], [-10.571, -3.0, 10.903], [-10.57, -8.197, 10.905], [-2.914, -3.003, 10.905], [-11.744, -0.405, 11.822], [-11.74, -5.601, 11.803], [-4.069, -0.397, 11.812], [-7.912, -2.19, 11.816], [-7.906, -7.394, 11.825], [-7.909, 2.998, 11.814], [-12.972, -3.008, 12.694], [-5.298, 2.19, 12.689], [-5.295, -3.022, 12.709], [-9.126, -4.779, 12.709], [-1.467, 0.407, 12.7], [-9.148, 0.421, 12.71], [-6.46, -5.573, 13.703], [-14.123, -5.578, 13.674], [-6.457, -0.359, 13.67], [-10.28, -2.218, 13.651], [-10.3, -7.426, 13.681], [-2.64, -2.246, 13.682], [-12.219, -1.305, 13.715], [-12.216, -6.498, 13.682], [-4.551, -1.292, 13.681], [-8.382, -1.274, 13.712], [-8.391, -6.489, 13.714], [-8.394, 3.893, 13.691], [-9.543, -3.806, 14.681], [-9.525, -9.05, 14.653], [-9.549, 1.354, 14.721], [-13.371, -3.963, 14.662], [-5.697, 1.267, 14.681], [-5.718, -3.961, 14.704], [-7.596, -3.069, 14.474], [-7.594, -8.266, 14.508], [-7.605, 2.118, 14.481], [-11.421, -4.725, 14.471], [-3.768, 0.48, 14.498], [-3.775, -4.722, 14.531], [-8.825, -0.333, 15.452], [-8.88, -5.522, 15.44], [-1.201, -0.364, 15.425], [-12.574, -2.322, 15.433], [-5.031, 2.959, 15.426], [-5.008, -2.244, 15.416], [-16.183, -7.887, 17.387], [-19.519, -8.891, 17.72], [-21.999, -11.525, 17.222], [-14.456, -4.748, 17.265], [-21.796, -5.418, 17.12], [-23.145, -8.429, 17.443], [-25.125, -12.94, 17.18], [-18.674, -5.596, 17.474], [-18.327, -11.789, 17.365], [-26.48, -9.835, 17.475], [-20.582, -2.461, 18.233], [-14.916, -6.698, 20.438], [-18.226, -7.346, 20.325], [-19.782, -10.671, 20.343], [-21.061, -13.821, 20.031], [-20.416, -4.684, 20.374], [-21.762, -7.785, 20.291], [-23.294, -11.022, 20.12], [-16.956, -4.0, 20.073], [-23.968, -4.996, 19.742], [-25.262, -8.177, 20.26], [-26.592, -11.42, 20.454], [-16.411, -8.027, 23.062], [-19.895, -8.5, 23.062], [-21.288, -11.807, 23.062], [-15.018, -4.72, 23.062], [-21.985, -5.665, 23.062], [-23.379, -8.972, 23.062], [-24.772, -12.28, 23.062], [-18.502, -5.192, 23.062], [-17.805, -11.335, 23.062], [-26.863, -9.445, 23.062], [-20.592, -2.357, 23.062], [-14.785, -6.767, 25.821], [-18.269, -7.24, 25.821], [-19.663, -10.547, 25.821], [-21.056, -13.855, 25.821], [-20.36, -4.405, 25.821], [-21.753, -7.712, 25.821], [-23.147, -11.02, 25.821], [-16.876, -3.932, 25.821], [-23.843, -4.877, 25.821], [-25.237, -8.185, 25.821], [-26.63, -11.492, 25.821]]}, "structure_relaxed_by_DFT": {"cell_angstrom": [[-7.664, 5.197, 0.0], [-7.664, -10.395, 0.0], [0.0, 0.0, 31.321]], "elements": ["Mo", "Mo", "Mo", "Mo", "Mo", "Mo", "Mo", "Mo", "Mo", "Mo", "Mo", "Mo", "C", "C", "C", "C", "C", "C", "C", "C", "C", "C", "C", "C", "Mo", "Mo", "Mo", "Mo", "Mo", "Mo", "Mo", "Mo", "Mo", "Mo", "Mo", "Mo", "Mo", "Mo", "Mo", "Mo", "Mo", "Mo", "Mo", "Mo", "Mo", "Mo", "Mo", "Mo", "C", "C", "C", "C", "C", "C", "C", "C", "C", "C", "C", "C", "Mo", "Mo", "Mo", "Mo", "Mo", "Mo", "Mo", "Mo", "Mo", "Mo", "Mo", "Mo", "Mo", "Mo", "Mo", "Mo", "Mo", "Mo", "Mo", "Mo", "Mo", "Mo", "Mo", "Mo", "C", "C", "C", "C", "C", "C", "C", "C", "C", "C", "C", "C", "Mo", "Mo", "Mo", "Mo", "Mo", "Mo", "Mo", "Mo", "Mo", "Mo", "Mo", "Mo", "Tl", "Tl", "Tl", "Tl", "Tl", "Tl", "Tl", "Tl", "Tl", "Tl", "Tl", "Tl", "Tl", "Tl", "Tl", "Tl", "Tl", "Tl", "Tl", "Tl", "Tl", "Tl", "Tl", "Tl", "Tl", "Tl", "Tl", "Tl", "Tl", "Tl", "Tl", "Tl", "Tl", "Tl", "Tl", "Tl", "Tl", "Tl", "Tl", "Tl", "Tl", "Tl", "Tl", "Tl"], "positions_angstrom": [[-11.03, -2.988, 5.5], [-3.366, 2.209, 5.5], [-3.366, -2.988, 5.5], [-14.864, -4.809, 5.5], [-7.199, 0.388, 5.5], [-7.199, -4.809, 5.5], [-8.489, -2.085, 6.356], [-8.489, -7.283, 6.356], [-8.489, 3.112, 6.356], [-4.656, -5.712, 6.356], [-12.32, -5.712, 6.356], [-4.656, -0.514, 6.356], [-10.36, -1.188, 5.951], [-10.36, -6.386, 5.951], [-2.696, -1.188, 5.951], [-6.528, -6.607, 5.952], [-6.528, 3.788, 5.952], [-6.528, -1.41, 5.952], [-7.717, -3.892, 7.166], [-7.717, -9.089, 7.166], [-7.717, 1.306, 7.166], [-11.549, -3.905, 7.166], [-3.885, 1.293, 7.166], [-3.885, -3.905, 7.166], [-9.634, -4.823, 7.127], [-1.97, 0.374, 7.127], [-9.634, 0.374, 7.127], [-13.467, -2.974, 7.127], [-5.802, 2.224, 7.127], [-5.802, -2.974, 7.127], [-6.932, -5.63, 8.102], [-14.597, -5.63, 8.102], [-6.932, -0.432, 8.102], [-10.766, -2.167, 8.102], [-10.766, -7.365, 8.102], [-3.101, -2.167, 8.102], [-8.235, -2.992, 8.992], [-8.235, -8.189, 8.992], [-8.235, 2.206, 8.992], [-12.068, -4.805, 8.992], [-4.404, 0.393, 8.992], [-4.404, -4.805, 8.992], [-5.556, -7.382, 9.909], [-5.556, 3.013, 9.909], [-5.556, -2.185, 9.909], [-9.388, -0.414, 9.909], [-9.388, -5.612, 9.909], [-1.724, -0.414, 9.909], [-7.485, -6.497, 9.95], [-7.485, 3.898, 9.95], [-7.485, -1.299, 9.95], [-11.317, -1.299, 9.95], [-11.317, -6.497, 9.95], [-3.652, -1.299, 9.95], [-12.472, -3.905, 10.864], [-4.809, 1.289, 10.864], [-4.814, -3.91, 10.869], [-8.64, -3.885, 10.867], [-8.638, -9.082, 10.866], [-8.646, 1.304, 10.863], [-14.408, -4.78, 10.88], [-6.746, 0.417, 10.882], [-6.749, -4.784, 10.896], [-10.577, -3.013, 10.888], [-10.578, -8.218, 10.877], [-2.922, -3.015, 10.894], [-11.755, -0.416, 11.822], [-11.741, -5.61, 11.802], [-4.079, -0.411, 11.818], [-7.913, -2.177, 11.813], [-7.912, -7.381, 11.821], [-7.917, 3.004, 11.805], [-13.025, -2.978, 12.684], [-5.349, 2.206, 12.691], [-5.352, -3.011, 12.714], [-9.186, -4.804, 12.699], [-1.52, 0.389, 12.687], [-9.195, 0.407, 12.708], [-6.527, -5.574, 13.662], [-14.186, -5.573, 13.608], [-6.5, -0.349, 13.624], [-10.337, -2.209, 13.609], [-10.36, -7.431, 13.632], [-2.696, -2.249, 13.633], [-12.267, -1.288, 13.724], [-12.265, -6.47, 13.663], [-4.596, -1.289, 13.69], [-8.421, -1.285, 13.691], [-8.449, -6.504, 13.716], [-8.444, 3.877, 13.675], [-9.615, -3.834, 14.613], [-9.594, -9.101, 14.589], [-9.609, 1.322, 14.657], [-13.456, -3.928, 14.576], [-5.746, 1.307, 14.656], [-5.782, -3.948, 14.669], [-7.667, -3.072, 14.487], [-7.685, -8.258, 14.551], [-7.661, 2.125, 14.494], [-11.505, -4.703, 14.49], [-3.839, 0.466, 14.528], [-3.846, -4.728, 14.574], [-8.791, -0.319, 15.422], [-8.921, -5.516, 15.432], [-1.175, -0.37, 15.41], [-12.665, -2.316, 15.424], [-5.026, 2.995, 15.406], [-5.081, -2.234, 15.412], [-16.177, -7.962, 17.273], [-19.5, -9.09, 17.551], [-22.142, -11.634, 17.25], [-14.288, -4.842, 17.038], [-21.769, -5.406, 17.036], [-23.13, -8.485, 17.354], [-25.312, -13.037, 16.926], [-18.666, -5.792, 17.342], [-18.276, -11.923, 17.202], [-26.504, -9.852, 17.387], [-20.626, -2.591, 18.212], [-15.041, -6.648, 20.219], [-18.27, -7.392, 20.134], [-19.875, -10.738, 20.109], [-21.211, -13.868, 19.9], [-20.386, -4.851, 20.184], [-21.797, -7.826, 20.043], [-23.334, -11.012, 20.103], [-17.055, -3.936, 19.856], [-24.004, -4.997, 19.581], [-25.349, -8.176, 20.101], [-26.639, -11.354, 20.234], [-16.412, -8.042, 22.764], [-19.896, -8.514, 22.764], [-21.29, -11.822, 22.764], [-15.019, -4.734, 22.764], [-21.986, -5.679, 22.764], [-23.38, -8.987, 22.764], [-24.774, -12.294, 22.764], [-18.503, -5.207, 22.764], [-17.806, -11.349, 22.764], [-26.864, -9.459, 22.764], [-20.593, -2.372, 22.764], [-14.787, -6.782, 25.523], [-18.27, -7.254, 25.523], [-19.664, -10.562, 25.523], [-21.058, -13.869, 25.523], [-20.361, -4.419, 25.523], [-21.754, -7.727, 25.523], [-23.148, -11.034, 25.523], [-16.877, -3.947, 25.523], [-23.844, -4.892, 25.523], [-25.238, -8.199, 25.523], [-26.632, -11.507, 25.523]]}, "work_of_adhesion_is_capped": "The calculated work to part is larger than the metal's own work of cohesion, so the work of adhesion is the latter. The work to part is the interface's, and a margin of under about 0.1 J/m² doesn't settle which would break first.", "notes_on_the_results": {"warnings": ["The first layer's atoms have moved sideways against one another by 0.6 Å in rms, so that layer has turned or rearranged under the rest of the film, and the results are for that structure. In PET-MAD this placing takes 1.63 J/m² to part, against a median of 1.62 for all 16."]}, "run_times": ["search of a film's placings with PET-MAD (152 atoms): 81 s on 16 vCPUs (Intel Xeon).", "r²SCAN+rVV10 relaxation of a slab, 5 runs (44 to 152 atoms): 52 to 1,174 s each on 16 vCPUs (AMD EPYC, Intel Xeon)."]}